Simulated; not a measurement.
{"material": "amorphous Si₀.₇Hf₀.₃O₁.₇₁N₀.₁₉ on AlGaAs₂", "family": "amorphous insulators on silicon, germanium and other cubic channels", "design": {"channel": "AlGaAs2", "host": "Si", "guest": "Hf", "share": 0.3, "nitrogen": 0.1}, "what": "one periodic stack of amorphous Si₀.₇Hf₀.₃O₁.₇₁N₀.₁₉ and AlGaAs₂(001), with two interfaces", "formula": "Al24Ga24Hf15As40N10O97Si35", "method": "A stack is periodic, with two abrupt interfaces on AlGaAs₂(001), and has no native oxide, interlayer, hydrogen or fixed charge. Both of the channel's faces end in Al and Ga. The insulator has just enough extra anions to take the electrons of the faces' cut bonds. The channel is an unstrained, ordered cell of eight atoms, and not a random alloy. The insulator was melted and quenched between the faces by the learned potential PET-MAD, with every mass set to 25 u, under restraints that keep the channel whole, its back bonds free of anions, the anions apart and the film unpolarised. Then r²SCAN relaxed it for up to about eight steps at one k-point, with the channel's inner planes held, and lined up the two sides by the potentials at their atoms. The insulator's edges are medians over 6 cells of the glass alone, which PET-MAD quenched and r²SCAN relaxed. They are from PBE0 with 1/ε∞ of exact exchange, in one snapshot of PET-MAD's zero-point and 300 K vibrations. The channel's edges are HSE06's at r²SCAN's lattice, with the valence edge raised as spin–orbit coupling raises r²SCAN's. The code is our DFT code, but for the channel's lattice and spin–orbit shift and the glass's ε∞, which are VASP's.", "check_against_measurements": {"summary": "This method failed its check, against internal photoemission from one group on 12 channels and photoemission from seven groups on silicon. Between channels, a change in the insulator's conduction edge over the channel's valence edge was 0.68 eV off (root mean square), where 0.5 was allowed and predicting no change gives 0.70. A change of insulator was 0.69 eV off for electrons, against 0.64, and 0.87 for holes, against 0.92. Without silica, both were about twice as far off as predicting no change. Against internal photoemission, the conduction edges of insulators other than silica lay 0.5 eV too low on silicon, on average, and 0.5 eV too high on germanium. Barriers for holes were 0.7 eV too high on average, and Al₂O₃'s and HfO₂'s on silicon 0.9 to 2.3 eV too high. Nine of the alloy channels weren't compared, SiGe among them. The channel's gap, which the barrier for electrons subtracts, is unchecked, as are the density, the permittivity and the bonds.", "properties": {}}, "caveats": ["The potential feels no long-range field, and it sets where the ions near the interface end up, and so the interface's dipole. Melting eight pairs again in r²SCAN moved their mean barriers by up to 0.7 eV, and the standard errors leave that out.", "A stack has a gap if r²SCAN gives it over 0.3 eV at its one k-point. The others are averaged in, and the mean is unsound if they are the majority.", "By our own rule, a cell is partly crystallised if its cations' strongest Bragg peak is over half a perfect crystal's. Glassy ones have 0.15 to 0.4 of it, and some lie between.", "The hybrid's gaps of these glasses can miss those of real films by about 2 eV either way. Silica's is 9.9 eV against a measured 8.9 (Afanas'ev and Stesmans, 2000)."], "this_stack": {"electron_barrier_ev": 1.364, "hole_barrier_ev": 4.489, "r2scan_gap_at_one_k_point_ev": 1.727}, "mean_of_all_stacks": {"electron_barrier_ev": 2.108, "hole_barrier_ev": 3.747, "percent_with_a_gap": 100.0}, "partly_crystallised": false, "strongest_bragg_peak_of_the_cations": 0.195, "mean_atom_of_the_channel_faces": {"bonds_to_insulator_anions": 1.938, "bonds_to_insulator_cations": 0.0, "bonds_along_the_face": 0.0, "share_with_under_four_bonds": 0.188}, "largest_force_left_ev_angstrom": 0.056, "quench_ps": 13.8, "structure_from_learned_potential": {"lattice_angstrom": [[11.347, 0.0, 0.0], [0.0, 11.347, 0.0], [0.0, 0.0, 33.251]], "sites_fractional": [["Al", 0.0292, 0.0327, 0.4359], ["Ga", 0.2592, 0.2156, 0.44], ["Al", 0.0241, 0.4976, 0.4324], ["Ga", 0.1981, 0.7348, 0.4249], ["Al", 0.5134, 0.9951, 0.4283], ["Ga", 0.7134, 0.2067, 0.4205], ["Al", 0.5078, 0.5564, 0.4334], ["Ga", 0.7755, 0.7473, 0.4208], ["As", 0.1375, 0.3611, 0.3904], ["As", 0.3868, 0.1263, 0.386], ["As", 0.1117, 0.8858, 0.3816], ["As", 0.3651, 0.6388, 0.3862], ["As", 0.6195, 0.3882, 0.3894], ["As", 0.8774, 0.1177, 0.383], ["As", 0.6301, 0.8655, 0.383], ["As", 0.8917, 0.6097, 0.3838], ["Al", 0.001, 0.2504, 0.3436], ["Ga", 0.2544, 0.0016, 0.343], ["Al", 0.0009, 0.7513, 0.3403], ["Ga", 0.2519, 0.4946, 0.3446], ["Al", 0.5017, 0.2593, 0.3435], ["Ga", 0.7514, 0.9987, 0.3409], ["Al", 0.4973, 0.7499, 0.3412], ["Ga", 0.7485, 0.4935, 0.3425], ["As", 0.1246, 0.125, 0.2986], ["As", 0.3754, 0.375, 0.2986], ["As", 0.1246, 0.625, 0.2986], ["As", 0.3754, 0.875, 0.2986], ["As", 0.6246, 0.125, 0.2986], ["As", 0.8754, 0.375, 0.2986], ["As", 0.6246, 0.625, 0.2986], ["As", 0.8754, 0.875, 0.2986], ["Al", 0.0, 0.0, 0.256], ["Ga", 0.25, 0.25, 0.256], ["Al", 0.0, 0.5, 0.256], ["Ga", 0.25, 0.75, 0.256], ["Al", 0.5, 0.0, 0.256], ["Ga", 0.75, 0.25, 0.256], ["Al", 0.5, 0.5, 0.256], ["Ga", 0.75, 0.75, 0.256], ["As", 0.1246, 0.375, 0.2133], ["As", 0.3754, 0.125, 0.2133], ["As", 0.1246, 0.875, 0.2133], ["As", 0.3754, 0.625, 0.2133], ["As", 0.6246, 0.375, 0.2133], ["As", 0.8754, 0.125, 0.2133], ["As", 0.6246, 0.875, 0.2133], ["As", 0.8754, 0.625, 0.2133], ["Al", 0.0, 0.25, 0.1706], ["Ga", 0.25, 0.0, 0.1706], ["Al", 0.0, 0.75, 0.1706], ["Ga", 0.25, 0.5, 0.1706], ["Al", 0.5, 0.25, 0.1706], ["Ga", 0.75, 0.0, 0.1706], ["Al", 0.5, 0.75, 0.1706], ["Ga", 0.75, 0.5, 0.1706], ["As", 0.1246, 0.125, 0.128], ["As", 0.3754, 0.375, 0.128], ["As", 0.1246, 0.625, 0.128], ["As", 0.3754, 0.875, 0.128], ["As", 0.6246, 0.125, 0.128], ["As", 0.8754, 0.375, 0.128], ["As", 0.6246, 0.625, 0.128], ["As", 0.8754, 0.875, 0.128], ["Al", 0.9925, 0.0078, 0.0846], ["Ga", 0.2498, 0.2492, 0.0838], ["Al", 0.0016, 0.5065, 0.0838], ["Ga", 0.2453, 0.7501, 0.0834], ["Al", 0.4924, 0.0048, 0.0863], ["Ga", 0.7443, 0.255, 0.0856], ["Al", 0.5057, 0.4913, 0.0871], ["Ga", 0.7509, 0.755, 0.083], ["As", 0.1205, 0.3765, 0.0403], ["As", 0.389, 0.1373, 0.0393], ["As", 0.1085, 0.8782, 0.041], ["As", 0.3786, 0.6078, 0.0472], ["As", 0.6167, 0.3678, 0.0396], ["As", 0.8655, 0.1374, 0.042], ["As", 0.6006, 0.8684, 0.0457], ["As", 0.8914, 0.6404, 0.0383], ["Al", 0.9592, 0.2915, 0.9987], ["Ga", 0.2384, 0.0188, 0.0101], ["Al", 0.0105, 0.7563, 0.9828], ["Ga", 0.2924, 0.4553, 0.003], ["Al", 0.5135, 0.2531, 0.9816], ["Ga", 0.7121, 0.0142, 0.0106], ["Al", 0.516, 0.7085, 0.0017], ["Ga", 0.7338, 0.5247, 0.0102], ["O", 0.2267, 0.0383, 0.7668], ["O", 0.0982, 0.6181, 0.4566], ["O", 0.8458, 0.6513, 0.8656], ["Hf", 0.8975, 0.3227, 0.7976], ["Si", 0.9532, 0.7279, 0.8863], ["O", 0.4872, 0.1124, 0.6423], ["O", 0.45, 0.8242, 0.6435], ["Hf", 0.3562, 0.4255, 0.9116], ["Si", 0.9231, 0.2731, 0.4795], ["O", 0.1847, 0.0472, 0.4535], ["O", 0.0743, 0.6399, 0.8897], ["Hf", 0.269, 0.8523, 0.6398], ["Si", 0.8673, 0.9199, 0.9417], ["O", 0.3223, 0.499, 0.7147], ["Hf", 0.2502, 0.1281, 0.7195], ["O", 0.5648, 0.6599, 0.7101], ["O", 0.6628, 0.1304, 0.5265], ["O", 0.7756, 0.6426, 0.7863], ["O", 0.5735, 0.4876, 0.6516], ["O", 0.097, 0.8846, 0.6126], ["O", 0.1087, 0.5321, 0.6772], ["O", 0.7971, 0.1996, 0.8252], ["Si", 0.25, 0.2537, 0.5415], ["Si", 0.8399, 0.5743, 0.8236], ["Hf", 0.4818, 0.6401, 0.6579], ["O", 0.9335, 0.3104, 0.679], ["O", 0.0256, 0.846, 0.6998], ["Si", 0.3612, 0.0284, 0.5565], ["Si", 0.6749, 0.2666, 0.5125], ["Hf", 0.0867, 0.6721, 0.5169], ["N", 0.7922, 0.7599, 0.4778], ["O", 0.283, 0.7403, 0.9079], ["O", 0.7843, 0.4406, 0.8203], ["N", 0.9882, 0.5361, 0.8165], ["O", 0.5723, 0.2868, 0.6924], ["Hf", 0.0756, 0.4612, 0.8671], ["O", 0.8095, 0.9815, 0.5064], ["N", 0.074, 0.1245, 0.6999], ["O", 0.8822, 0.8317, 0.6088], ["O", 0.9702, 0.906, 0.4574], ["O", 0.7331, 0.5689, 0.5774], ["O", 0.1548, 0.7165, 0.9737], ["O", 0.2192, 0.1688, 0.8304], ["O", 0.5028, 0.5068, 0.9267], ["O", 0.424, 0.1241, 0.7163], ["Si", 0.2151, 0.6662, 0.8753], ["O", 0.4323, 0.454, 0.5339], ["N", 0.985, 0.8214, 0.5338], ["Hf", 0.6641, 0.5687, 0.7471], ["O", 0.9583, 0.4038, 0.4668], ["Hf", 0.6866, 0.1308, 0.9171], ["O", 0.3974, 0.7559, 0.9724], ["O", 0.351, 0.1693, 0.5615], ["O", 0.9329, 0.2551, 0.5285], ["Si", 0.2672, 0.9415, 0.4746], ["Si", 0.1355, 0.2219, 0.8645], ["O", 0.5516, 0.3056, 0.4927], ["Si", 0.5869, 0.4138, 0.9033], ["Si", 0.6524, 0.3864, 0.6709], ["O", 0.9995, 0.8172, 0.8507], ["Si", 0.4237, 0.3719, 0.4939], ["O", 0.8821, 0.8841, 0.7593], ["O", 0.7767, 0.981, 0.9104], ["O", 0.4978, 0.9881, 0.557], ["Si", 0.6293, 0.6614, 0.5811], ["Si", 0.993, 0.1693, 0.562], ["O", 0.2078, 0.8091, 0.4759], ["O", 0.954, 0.4332, 0.9056], ["O", 0.1922, 0.9424, 0.837], ["O", 0.0401, 0.2307, 0.9607], ["O", 0.9392, 0.2441, 0.6005], ["O", 0.9637, 0.0332, 0.5741], ["Si", 0.2785, 0.4171, 0.7534], ["O", 0.0187, 0.063, 0.807], ["O", 0.9557, 0.4372, 0.7454], ["O", 0.8032, 0.9035, 0.9842], ["O", 0.3696, 0.3894, 0.7897], ["Hf", 0.8544, 0.0428, 0.7848], ["O", 0.8538, 0.3932, 0.9754], ["O", 0.5823, 0.6654, 0.4624], ["Hf", 0.0381, 0.9835, 0.6666], ["N", 0.8683, 0.1067, 0.6654], ["O", 0.222, 0.6399, 0.5531], ["Si", 0.5014, 0.3819, 0.8113], ["Si", 0.8895, 0.8672, 0.4945], ["O", 0.2239, 0.9741, 0.6761], ["O", 0.8188, 0.2398, 0.917], ["N", 0.8772, 0.1936, 0.7512], ["Si", 0.6465, 0.7602, 0.4925], ["Hf", 0.859, 0.458, 0.5675], ["Si", 0.9912, 0.8029, 0.7448], ["O", 0.9945, 0.1693, 0.4595], ["O", 0.3912, 0.935, 0.4526], ["N", 0.9324, 0.7853, 0.9322], ["O", 0.0342, 0.3004, 0.8388], ["Hf", 0.3294, 0.5188, 0.5747], ["O", 0.8518, 0.6627, 0.6675], ["O", 0.9779, 0.0083, 0.9498], ["O", 0.4936, 0.6263, 0.5936], ["Si", 0.6539, 0.1587, 0.821], ["O", 0.0967, 0.8261, 0.7763], ["Hf", 0.9322, 0.5088, 0.6803], ["Si", 0.7984, 0.7733, 0.6435], ["Si", 0.1612, 0.0542, 0.8088], ["Si", 0.5317, 0.1495, 0.6872], ["O", 0.6017, 0.8984, 0.4891], ["Si", 0.8624, 0.2464, 0.6411], ["O", 0.3241, 0.9651, 0.5989], ["O", 0.9925, 0.656, 0.742], ["N", 0.4944, 0.3948, 0.8624], ["O", 0.5745, 0.2899, 0.9315], ["O", 0.6163, 0.1153, 0.9745], ["O", 0.9123, 0.4661, 0.6241], ["Si", 0.1191, 0.8283, 0.8238], ["O", 0.647, 0.0646, 0.6961], ["N", 0.6355, 0.0838, 0.4478], ["O", 0.2341, 0.3749, 0.567], ["O", 0.623, 0.7348, 0.5401], ["O", 0.7252, 0.4481, 0.9071], ["O", 0.253, 0.53, 0.8715], ["O", 0.783, 0.8805, 0.6765], ["N", 0.2991, 0.2796, 0.4927], ["Si", 0.9442, 0.1874, 0.7074], ["O", 0.6948, 0.0046, 0.6201], ["O", 0.6668, 0.7425, 0.6223], ["O", 0.3744, 0.3401, 0.9692], ["O", 0.2793, 0.9783, 0.5216], ["O", 0.2305, 0.2947, 0.7357], ["O", 0.7345, 0.3081, 0.6389], ["O", 0.6802, 0.0412, 0.7948], ["O", 0.2021, 0.0609, 0.9593], ["O", 0.9767, 0.5531, 0.5377], ["O", 0.6349, 0.6274, 0.9872], ["Si", 0.0347, 0.5386, 0.7682], ["Si", 0.7449, 0.0154, 0.6651], ["O", 0.5662, 0.4848, 0.7836], ["Si", 0.8377, 0.3779, 0.9263], ["O", 0.7398, 0.4567, 0.704], ["O", 0.1301, 0.1766, 0.5508], ["O", 0.0839, 0.123, 0.8931], ["O", 0.2091, 0.7198, 0.8314], ["O", 0.2869, 0.6964, 0.674], ["Si", 0.9834, 0.8887, 0.5792], ["Hf", 0.5261, 0.9666, 0.6144], ["O", 0.4158, 0.457, 0.4559], ["O", 0.7301, 0.3536, 0.5449], ["O", 0.7761, 0.2661, 0.4738], ["O", 0.1984, 0.3288, 0.8887], ["Si", 0.6769, 0.0248, 0.4924], ["O", 0.5731, 0.2593, 0.7996], ["O", 0.1719, 0.5009, 0.7709], ["Si", 0.2474, 0.5558, 0.6771], ["Si", 0.2821, 0.6944, 0.9549], ["Si", 0.0772, 0.1063, 0.942], ["O", 0.2821, 0.546, 0.9525], ["O", 0.3285, 0.5192, 0.6376], ["O", 0.6052, 0.1316, 0.8654]]}, "structure_after_r2scan": {"lattice_angstrom": [[11.347, 0.0, 0.0], [0.0, 11.347, 0.0], [0.0, 0.0, 33.251]], "sites_fractional": [["Al", 0.0368, 0.0283, 0.4333], ["Ga", 0.2655, 0.2159, 0.4391], ["Al", 0.0312, 0.4913, 0.4347], ["Ga", 0.2068, 0.7333, 0.4234], ["Al", 0.5225, 0.9907, 0.4279], ["Ga", 0.7173, 0.2075, 0.4181], ["Al", 0.5131, 0.5563, 0.432], ["Ga", 0.7798, 0.7446, 0.4209], ["As", 0.1415, 0.3581, 0.3906], ["As", 0.3928, 0.1245, 0.386], ["As", 0.1177, 0.8842, 0.3809], ["As", 0.3685, 0.6367, 0.3854], ["As", 0.6224, 0.3886, 0.3891], ["As", 0.8788, 0.1149, 0.3819], ["As", 0.6356, 0.8619, 0.3828], ["As", 0.8962, 0.6051, 0.3856], ["Al", 0.0012, 0.2502, 0.3432], ["Ga", 0.2579, 0.004, 0.3423], ["Al", 0.0004, 0.7501, 0.3407], ["Ga", 0.2517, 0.4941, 0.3441], ["Al", 0.5029, 0.2603, 0.343], ["Ga", 0.7514, 0.9981, 0.3401], ["Al", 0.4986, 0.7504, 0.3407], ["Ga", 0.7504, 0.4955, 0.3422], ["As", 0.1246, 0.125, 0.2986], ["As", 0.3754, 0.375, 0.2986], ["As", 0.1246, 0.625, 0.2986], ["As", 0.3754, 0.875, 0.2986], ["As", 0.6246, 0.125, 0.2986], ["As", 0.8754, 0.375, 0.2986], ["As", 0.6246, 0.625, 0.2986], ["As", 0.8754, 0.875, 0.2986], ["Al", 0.0, 0.0, 0.256], ["Ga", 0.25, 0.25, 0.256], ["Al", 0.0, 0.5, 0.256], ["Ga", 0.25, 0.75, 0.256], ["Al", 0.5, 0.0, 0.256], ["Ga", 0.75, 0.25, 0.256], ["Al", 0.5, 0.5, 0.256], ["Ga", 0.75, 0.75, 0.256], ["As", 0.1246, 0.375, 0.2133], ["As", 0.3754, 0.125, 0.2133], ["As", 0.1246, 0.875, 0.2133], ["As", 0.3754, 0.625, 0.2133], ["As", 0.6246, 0.375, 0.2133], ["As", 0.8754, 0.125, 0.2133], ["As", 0.6246, 0.875, 0.2133], ["As", 0.8754, 0.625, 0.2133], ["Al", 0.0, 0.25, 0.1706], ["Ga", 0.25, 0.0, 0.1706], ["Al", 0.0, 0.75, 0.1706], ["Ga", 0.25, 0.5, 0.1706], ["Al", 0.5, 0.25, 0.1706], ["Ga", 0.75, 0.0, 0.1706], ["Al", 0.5, 0.75, 0.1706], ["Ga", 0.75, 0.5, 0.1706], ["As", 0.1246, 0.125, 0.128], ["As", 0.3754, 0.375, 0.128], ["As", 0.1246, 0.625, 0.128], ["As", 0.3754, 0.875, 0.128], ["As", 0.6246, 0.125, 0.128], ["As", 0.8754, 0.375, 0.128], ["As", 0.6246, 0.625, 0.128], ["As", 0.8754, 0.875, 0.128], ["Al", 0.9929, 0.0077, 0.0842], ["Ga", 0.2486, 0.2497, 0.0839], ["Al", 0.0007, 0.507, 0.0835], ["Ga", 0.2435, 0.7518, 0.084], ["Al", 0.4917, 0.0055, 0.086], ["Ga", 0.7447, 0.2549, 0.0854], ["Al", 0.5044, 0.4919, 0.0868], ["Ga", 0.7498, 0.7558, 0.0834], ["As", 0.1185, 0.3753, 0.0398], ["As", 0.3876, 0.1386, 0.0385], ["As", 0.1077, 0.877, 0.0399], ["As", 0.375, 0.6097, 0.0473], ["As", 0.6161, 0.368, 0.039], ["As", 0.8656, 0.1374, 0.0412], ["As", 0.6, 0.8683, 0.0454], ["As", 0.889, 0.6418, 0.0376], ["Al", 0.9587, 0.2902, 0.9976], ["Ga", 0.2381, 0.0177, 0.009], ["Al", 0.0052, 0.7568, 0.9826], ["Ga", 0.2904, 0.456, 0.0037], ["Al", 0.5128, 0.2536, 0.9816], ["Ga", 0.7121, 0.014, 0.0102], ["Al", 0.5104, 0.7121, 0.0017], ["Ga", 0.7273, 0.5299, 0.0107], ["O", 0.2262, 0.0405, 0.7648], ["O", 0.1079, 0.6152, 0.4561], ["O", 0.8466, 0.6515, 0.8629], ["Hf", 0.9017, 0.3264, 0.795], ["Si", 0.9518, 0.7287, 0.8848], ["O", 0.4937, 0.093, 0.6415], ["O", 0.4597, 0.8167, 0.644], ["Hf", 0.3553, 0.4261, 0.9127], ["Si", 0.9347, 0.2635, 0.4778], ["O", 0.1917, 0.0444, 0.453], ["O", 0.0716, 0.639, 0.8883], ["Hf", 0.2809, 0.8493, 0.6385], ["Si", 0.8654, 0.9201, 0.9405], ["O", 0.3262, 0.4969, 0.7123], ["Hf", 0.2557, 0.1259, 0.717], ["O", 0.5694, 0.6531, 0.7091], ["O", 0.6725, 0.1392, 0.5245], ["O", 0.7804, 0.6439, 0.7832], ["O", 0.58, 0.4876, 0.6483], ["O", 0.1163, 0.8658, 0.61], ["O", 0.1108, 0.5314, 0.6751], ["O", 0.7993, 0.2043, 0.8212], ["Si", 0.2623, 0.253, 0.5409], ["Si", 0.8427, 0.5754, 0.8209], ["Hf", 0.4817, 0.6348, 0.6582], ["O", 0.9418, 0.3134, 0.676], ["O", 0.0296, 0.8546, 0.6971], ["Si", 0.376, 0.0276, 0.5553], ["Si", 0.6905, 0.2731, 0.5089], ["Hf", 0.1028, 0.6798, 0.5139], ["N", 0.7962, 0.7603, 0.4783], ["O", 0.2781, 0.7419, 0.9077], ["O", 0.7854, 0.4427, 0.817], ["N", 0.9901, 0.5346, 0.8139], ["O", 0.571, 0.2844, 0.6864], ["Hf", 0.0759, 0.461, 0.8662], ["O", 0.812, 0.9807, 0.5078], ["N", 0.0831, 0.126, 0.6947], ["O", 0.9002, 0.8381, 0.6113], ["O", 0.9722, 0.9081, 0.4572], ["O", 0.741, 0.582, 0.5759], ["O", 0.1481, 0.7134, 0.9726], ["O", 0.2206, 0.1683, 0.8292], ["O", 0.5026, 0.5068, 0.9252], ["O", 0.43, 0.1229, 0.7148], ["Si", 0.2133, 0.6663, 0.8749], ["O", 0.4458, 0.4494, 0.5347], ["N", 0.9929, 0.8251, 0.5329], ["Hf", 0.6684, 0.5628, 0.7459], ["O", 0.9764, 0.3978, 0.4724], ["Hf", 0.6833, 0.1304, 0.9167], ["O", 0.3907, 0.7592, 0.9726], ["O", 0.3587, 0.1669, 0.5629], ["O", 0.9325, 0.2133, 0.524], ["Si", 0.276, 0.9407, 0.473], ["Si", 0.1356, 0.2216, 0.8631], ["O", 0.5677, 0.3158, 0.4896], ["Si", 0.5854, 0.4124, 0.9017], ["Si", 0.656, 0.384, 0.6675], ["O", 0.0002, 0.8171, 0.849], ["Si", 0.4355, 0.3729, 0.4932], ["O", 0.8871, 0.8885, 0.7566], ["O", 0.7738, 0.9815, 0.9097], ["O", 0.5143, 0.9929, 0.5556], ["Si", 0.6331, 0.67, 0.5793], ["Si", 0.0044, 0.1631, 0.5613], ["O", 0.2134, 0.8091, 0.4756], ["O", 0.9514, 0.431, 0.903], ["O", 0.1951, 0.9415, 0.835], ["O", 0.0391, 0.2296, 0.9593], ["O", 0.949, 0.2463, 0.5974], ["O", 0.9905, 0.0303, 0.5814], ["Si", 0.2809, 0.4158, 0.7511], ["O", 0.0203, 0.0623, 0.8062], ["O", 0.9563, 0.4417, 0.7423], ["O", 0.804, 0.9037, 0.9835], ["O", 0.3704, 0.3895, 0.7877], ["Hf", 0.8576, 0.0459, 0.7823], ["O", 0.8546, 0.39, 0.9738], ["O", 0.588, 0.668, 0.4602], ["Hf", 0.0471, 0.9854, 0.6605], ["N", 0.8766, 0.1104, 0.6629], ["O", 0.2353, 0.6393, 0.55], ["Si", 0.5016, 0.3811, 0.81], ["Si", 0.8929, 0.8683, 0.4944], ["O", 0.2315, 0.9767, 0.6724], ["O", 0.8168, 0.2371, 0.9154], ["N", 0.8892, 0.195, 0.7484], ["Si", 0.6493, 0.7638, 0.4906], ["Hf", 0.8677, 0.4744, 0.5646], ["Si", 0.9965, 0.808, 0.742], ["O", 0.0086, 0.1715, 0.4528], ["O", 0.3971, 0.9275, 0.4496], ["N", 0.9293, 0.7846, 0.9308], ["O", 0.0365, 0.3011, 0.8364], ["Hf", 0.3389, 0.5181, 0.573], ["O", 0.8501, 0.6637, 0.6652], ["O", 0.9773, 0.0072, 0.9479], ["O", 0.5014, 0.63, 0.594], ["Si", 0.6563, 0.1605, 0.8189], ["O", 0.1, 0.8277, 0.7746], ["Hf", 0.9344, 0.5099, 0.6778], ["Si", 0.8047, 0.7795, 0.6422], ["Si", 0.1629, 0.054, 0.8074], ["Si", 0.5364, 0.1446, 0.6847], ["O", 0.6063, 0.9026, 0.487], ["Si", 0.8711, 0.2493, 0.6378], ["O", 0.341, 0.9527, 0.5958], ["O", 0.9977, 0.6604, 0.7394], ["N", 0.495, 0.3949, 0.8607], ["O", 0.5709, 0.2892, 0.9304], ["O", 0.6154, 0.1166, 0.9742], ["O", 0.9176, 0.4689, 0.6215], ["Si", 0.1204, 0.8279, 0.8223], ["O", 0.6578, 0.0707, 0.6951], ["N", 0.6409, 0.0861, 0.4467], ["O", 0.2447, 0.3744, 0.5664], ["O", 0.6174, 0.739, 0.5378], ["O", 0.7241, 0.4455, 0.9057], ["O", 0.2524, 0.5305, 0.8716], ["O", 0.7845, 0.8843, 0.6753], ["N", 0.3141, 0.2769, 0.4926], ["Si", 0.9539, 0.189, 0.7039], ["O", 0.7055, 0.0114, 0.6181], ["O", 0.6765, 0.7616, 0.6172], ["O", 0.3736, 0.3415, 0.9693], ["O", 0.2964, 0.9806, 0.5194], ["O", 0.2345, 0.293, 0.7331], ["O", 0.742, 0.3086, 0.636], ["O", 0.6839, 0.0431, 0.7928], ["O", 0.2014, 0.0608, 0.9581], ["O", 0.9889, 0.5654, 0.5367], ["O", 0.6288, 0.6307, 0.9868], ["Si", 0.0368, 0.5413, 0.7656], ["Si", 0.7532, 0.0207, 0.6633], ["O", 0.5676, 0.4836, 0.7822], ["Si", 0.8366, 0.3752, 0.9252], ["O", 0.7416, 0.4514, 0.7018], ["O", 0.1395, 0.1804, 0.5494], ["O", 0.0841, 0.123, 0.8917], ["O", 0.2081, 0.7182, 0.8307], ["O", 0.2897, 0.694, 0.6732], ["Si", 0.0001, 0.8831, 0.5788], ["Hf", 0.5428, 0.9527, 0.6117], ["O", 0.4198, 0.4636, 0.4571], ["O", 0.7528, 0.3619, 0.5399], ["O", 0.7886, 0.2677, 0.47], ["O", 0.1971, 0.3291, 0.8874], ["Si", 0.6828, 0.0294, 0.4916], ["O", 0.5735, 0.2593, 0.7974], ["O", 0.173, 0.5, 0.7674], ["Si", 0.2494, 0.554, 0.6751], ["Si", 0.2771, 0.6954, 0.9548], ["Si", 0.0766, 0.1053, 0.9407], ["O", 0.282, 0.5473, 0.9522], ["O", 0.3316, 0.5174, 0.636], ["O", 0.6097, 0.1341, 0.8635]]}, "definitions": "The barrier for holes is the channel's valence edge less the insulator's, and that for electrons is the insulator's conduction edge less the channel's. By our own rule, the glass's valence edge passes over one filled level for every 20 anions, which in oxides usually puts it 0.2 to 0.7 eV under the highest, and with nitrogen can put it further. Its conduction edge passes over up to as many empty levels that are spread over fewer than ten atoms.", "run_times": ["r²SCAN and HSE06 on the channel's crystal in our DFT code (8 atoms): 41 s on 16 vCPUs (AMD EPYC).", "melt, quench and vibrations of the glass with PET-MAD, 6 runs (116 atoms): 943 to 2,788 s each on 4 vCPUs (AMD EPYC, Intel Xeon).", "r²SCAN relaxation of the glass in our DFT code, 6 runs (116 atoms): 164 to 532 s each on 16 vCPUs (AMD EPYC, Intel Xeon).", "levels of the glass in our DFT code, once with HSE06 and twice with dielectric-dependent PBE0, 6 runs (116 atoms): 365 to 622 s each on 16 vCPUs (AMD EPYC, Intel Xeon).", "melt and quench of the insulator on the channel with PET-MAD, 10 runs (245 atoms): 587 to 1,393 s each on 16 vCPUs (AMD EPYC, Intel Xeon).", "r²SCAN relaxation of the stack in our DFT code, 10 runs (245 atoms): 285 to 604 s each on 16 vCPUs (Intel Xeon)."]}